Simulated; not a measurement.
{"formula": "GdMoB4", "space_group": "Pbam", "property": "relaxed structure and formation energy", "method": {"name": "r²SCAN", "program": "dft", "known_error": "On alloys and other crystals with few anions or none in our tests, it missed measured formation enthalpies by 0.05 eV per atom and volumes by 1.5% on average. Its competing phases and elements may have used one too. Put on one zero, their energies agreed within 0.13 meV per atom in nine of ten, but about one magnetic run in fifty ended in another state."}, "notes": ["A learned potential took the relaxation's first steps, and DFT finished it. No distortion of lower symmetry was looked for, except any that an order of spins or orbitals brings, so the crystal may be unstable against one.", "The hull is built from a list of measured and predicted phases of these elements, in the same method. Most of those were relaxed by a learned potential and then loosely by DFT, which in a few left the potential's cell as it was.", "In our tests the cohesive energies of 22 transition metals missed by 0.4 eV per atom on average, and a compound carries its elements' errors in proportion.", "A label such as B1 counts that element's sites, in the structure's order.", "Our list of phases has no other structure of this formula, so none was compared.", "In an intermetallic compound, boride, carbide or silicide of a transition metal, the gap in r²SCAN can be too wide as well as too narrow.", "r²SCAN can choose the wrong magnetic order, or give one to a crystal that really has none."], "caution": "Some of these results are doubtful; see the notes after them.", "values": {"formation_energy_eV_per_atom": -0.638, "energy_above_hull_meV_per_atom": 0, "cohesive_energy_eV_per_atom": 6.37, "band_gap_eV": 0.09, "gap_is_direct": false, "least_direct_gap_eV": 0.23, "density_g_per_cm3": 7.65, "volume_Å3_per_atom": 10.73, "magnetic_order": "ferromagnetic", "kind_of_order_is_decided_in_this_method": false, "net_moment_μB_per_formula_unit": 7.0, "dimensions_of_bonding": 3, "is_polar": false, "nearest_neighbours_Å": {"B–B": 1.76, "Mo–B": 2.37, "Gd–B": 2.69}, "neighbours": {"Gd": "14 B at 2.69 to 2.83 Å, 4 Mo at 3.10 to 3.13 Å and 2 Gd at 3.64 Å", "Mo": "10 B at 2.37 to 2.41 Å, 1 Mo at 2.48 Å and 4 Gd at 3.10 to 3.13 Å", "B1": "3 B (1 at 1.78, 1 at 1.83 and 1 at 1.87 Å), 2 Mo at 2.41 Å and 4 Gd (2 at 2.75 and 2 at 2.83 Å)", "B2": "3 B (1 at 1.76 and 2 at 1.78 Å), 4 Mo at 2.37 Å and 2 Gd at 2.69 Å", "B3": "3 B (1 at 1.78, 1 at 1.79 and 1 at 1.86 Å), 2 Mo at 2.39 Å and 4 Gd (2 at 2.78 and 2 at 2.80 Å)", "B4": "3 B (1 at 1.83, 1 at 1.86 and 1 at 1.87 Å), 2 Mo at 2.38 Å and 4 Gd (2 at 2.79 and 2 at 2.82 Å)"}, "lowest_mixture_of_other_formulas": [{"formula": "GdB4", "space_group": "P4/mbm", "share_of_atoms": 0.417, "formation_energy_eV_per_atom": -0.646, "structure_is_from": "the Materials Project"}, {"formula": "GdMoB3", "space_group": "P2_1/m", "share_of_atoms": 0.417, "formation_energy_eV_per_atom": -0.598, "structure_is_by_analogy": true}, {"formula": "MoB", "space_group": "I4_1/amd", "share_of_atoms": 0.167, "formation_energy_eV_per_atom": -0.525, "structure_is_from": "the Materials Project"}], "energy_above_that_mixture_meV_per_atom": -32}, "structure": {"cell": {"a": 6.044, "b": 11.686, "c": 3.645}, "sites": [["Gd", "4g", 0.1265, 0.1498, 0], ["Mo", "4g", 0.1278, 0.4172, 0], ["B", "4h", 0.0245, 0.6926, 0.5], ["B", "4h", 0.1135, 0.547, 0.5], ["B", "4h", 0.1348, 0.968, 0.5], ["B", "4h", 0.2155, 0.8145, 0.5]], "relaxed_in": "r²SCAN", "before_relaxation": {"source": "a calculated one from the Materials Project", "space_group": "Pbam", "cell": {"a": 6.069, "b": 11.736, "c": 3.656}, "sites": [["Gd", "4g", 0.1263, 0.1502, 0], ["Mo", "4g", 0.1289, 0.4167, 0], ["B", "4h", 0.0243, 0.6927, 0.5], ["B", "4h", 0.1141, 0.5472, 0.5], ["B", "4h", 0.1342, 0.9677, 0.5], ["B", "4h", 0.2146, 0.8141, 0.5]]}}, "notes_on_the_results": {"notes": ["The formation energy is relative to ferromagnetic hcp Gd, bcc Mo and α-rhombohedral B.", "The relaxed crystal is itself among the listed phases, one from the Materials Project, and the Materials Project or the COD lists a sample in its space group.", "The magnetic order is undecided, since the lowest states are too close to rank with confidence.", "The gap depends on the order: in r²SCAN and on the same k-points, another state, with opposed spins and no net moment, has a gap that is 0.17 eV wider.", "The band gap is indirect, from a point near k = (0.25, 0, 0) to a point near k = (0.38, 0.11, 0.12). At their nearest, the two edges' k-points lie 0.26 Å⁻¹ apart. Both edges of the gap belong to the majority spin. The least direct gap within one spin lies at a point near k = (0.27, 0, 0). Here k is in the reciprocal axes of the conventional cell."]}, "run_times": {"relaxation_and_ground_state": ["The learned potential PET-OMat, first guess at the structure, which DFT may not use (24 atoms): 15 s on 4 vCPUs (AMD EPYC).", "r²SCAN single point, 4 runs (24 atoms, spin-polarised): from 21 s (32 k-points) to 59 s (72 k-points, light settings) on 4 vCPUs (AMD EPYC), summing to 2.5 min.", "r²SCAN single point, 16 runs (spin-polarised): from 10 s (24 atoms, 72 k-points, light settings) to 36 s (24 atoms, 162 k-points) on 16 vCPUs (AMD EPYC), summing to 5.6 min.", "r²SCAN relaxation (24 atoms, 72 k-points, spin-polarised, 6 steps): 18 s on 16 vCPUs (AMD EPYC).", "r²SCAN single point with band energies, 4 runs (24 atoms, 162 k-points, spin-polarised): from 19 s (bands at 17 k-points) to 37 s (bands at 130 k-points) on 16 vCPUs (AMD EPYC), summing to 1.8 min.", "Together these used 2.2 vCPU-hours."]}}